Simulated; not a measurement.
{"formula": "MnAsO2", "space_group": "P-1", "property": "electric field gradients and quadrupole couplings", "method": {"name": "r²SCAN+U (U = 1.7 eV on Mn)", "program": "dft", "known_error": "In our tests on 74 crystals, none a known magnet or with a U, 83 quadrupole couplings lay typically 10% from the measured ones, but small ones can be far off, and in four salts with nearly degenerate d orbitals Fe's Mössbauer splittings were mostly 1.6 to 3 times too large."}, "notes": ["The gradients are for atoms at rest. Vzz is the tensor's principal value of largest size. A coupling is the size of eQVzz/h, for the isotope's tabulated quadrupole moment Q (Stone, IAEA, INDC(NDS)-0833, 2021).", "The gradients are those of the magnetic state, whose order, uneven filling of the orbitals or slight distortion can give a site a gradient or an asymmetry that the structure's symmetry forbids. Where it makes a site's atoms differ, the largest is given. An NQR line leaves out the hyperfine field of that order, which would split it.", "The remaining notes are on the crystal's structure and ground state.", "The crystal's structure is within 0.1 Å of space group C2/m.", "r²SCAN+U can choose the wrong magnetic order, or give one to a crystal that really has none.", "With a U, an order of the d orbitals can distort a crystal far more than it really does."], "caution": "Some of these results are doubtful; see the notes after them.", "structure": {"cell": {"a": 2.889, "b": 3.105, "c": 6.445, "alpha": 101.68, "beta": 90.22, "gamma": 117.28}, "sites": [["Mn", "1a", 0, 0, 0], ["As", "1f", 0.5, 0, 0.5], ["O", "2i", 0.4045, 0.8104, 0.1693]], "relaxed_in": "r²SCAN+U (U = 1.7 eV on Mn)", "starting_structure": "a calculated one from the Alexandria database"}, "values": {"sites": {"Mn": {"Vzz_1e21_V_per_m2": 1.53, "asymmetry": 0.37, "isotope": "55Mn", "quadrupole_coupling_size_MHz": 12.2, "highest_NQR_line_MHz": 3.56}, "As": {"Vzz_1e21_V_per_m2": 23.9, "asymmetry": 0.02, "Vzz_axis": "towards a neighbouring O", "isotope": "75As", "quadrupole_coupling_size_MHz": 180, "highest_NQR_line_MHz": 89.9}, "O": {"Vzz_1e21_V_per_m2": 4.37, "asymmetry": 0.75, "isotope": "17O", "quadrupole_coupling_size_MHz": 2.7, "highest_NQR_line_MHz": 0.746}}}, "ground_state": {"method": "r²SCAN+U", "program": "dft", "energy_above_hull_meV_per_atom": 245, "magnetic_order": "antiferromagnetic", "kind_of_order_is_decided_in_this_method": false}, "notes_on_the_results": {"notes": ["By Löwdin's projections, As's p orbital along the axis of Vzz holds 0.59 electrons, and the two across it 1.02 each on average. These counts move charge from anions to cations, so they compare only between sites with like neighbours, and to about 0.03 electron. In our tests such counts followed large changes of a gradient, but not always those of about 10%.", "At Mn and O, a coarser mesh of k-points may change the gradient by up to a quarter, or by 0.04 × 10²¹ V/m² where it is small.", "The remaining notes are on the crystal's structure and ground state.", "The crystal's relaxation began in space group R-3m with 4 atoms in the primitive cell, and didn't keep that symmetry.", "The electrons with a U may settle in several states, and this is the lowest that a search found in this cell.", "The crystal comes out as a metal with its U, which suits insulators: a U favours moments, and an order of charges or orbitals that would open a gap can be missed."]}, "run_times": {"this_property": ["r²SCAN+U single point with electric field gradients, 2 runs (8 atoms, spin-polarised): 1.8 min (1,920 k-points) and 3.2 min (4,004 k-points) on 16 vCPUs.", "r²SCAN+U single point (8 atoms, 3,136 k-points, spin-polarised): 4.2 min on 16 vCPUs (Intel Xeon).", "Together these used 2.5 vCPU-hours."]}}